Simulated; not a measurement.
{"material": "amorphous Ti₀.₉B₀.₁O₁.₄₂N₀.₃₅ on GaN", "family": "amorphous insulators on GaN and silicon carbide", "design": {"channel": "GaN", "host": "Ti", "guest": "B", "share": 0.1, "nitrogen": 0.2}, "what": "one periodic stack of amorphous Ti₀.₉B₀.₁O₁.₄₂N₀.₃₅ and GaN(0001), with two interfaces", "formula": "Ga120Ti37B4H18N136O65", "method": "Quenched from the melt with the learned potential PET-MAD, and partly relaxed in r²SCAN with the channel's inner planes held. The barriers use this stack's line-up, HSE06 edges for the channel, and dielectric-dependent PBE0 edges for the vibrating glass. The channel is two mirrored halves, whose backs are capped with hydrogen and face each other across a gap.", "check_against_measurements": {"summary": "Barriers for holes were compared with 18 photoemission values from three groups, mostly of simple oxides on GaN. A change of insulator within one group's values was 0.63 eV off, against 1.03 eV for predicting no change, but among the metal oxides alone it was hardly better than predicting no change. Barriers for electrons failed the same check (1.6 eV off, no better than no change), and oxynitrides, the interface's own dipole and the other properties are unchecked.", "properties": {"barrier for holes": {"bar": "missed, with an error in a change of 0.63 eV, where 0.5 was allowed and predicting no change gives 1.03", "least_change_taken_as_resolved": "0.65 eV"}}, "failed": {"barrier for electrons": "an error in a change of 1.63 eV, against a bar of 0.50 and 1.60 for predicting no change"}}, "known_limit": "Against 12 measured cases on GaN and SiC, ten of this method's conduction edges were within about 0.8 eV, as often high as low. MgO's was about 3 eV too low, and that of an oxide of Al and Ti 1.5 eV too high. So a change in the barrier for electrons between insulators was no better than predicting none.", "caveats": ["By our own rule, a cell is partly crystallised if its cations' strongest Bragg peak is over half a perfect crystal's. Glassy ones have 0.15 to 0.4 of it, and some lie between.", "The hybrid's gaps of these glasses can miss those of real films by about 2 eV either way. Silica's is 9.9 eV against a measured 8.9 (Afanas'ev and Stesmans, 2000), and MgO's barriers on GaN are 2.3 eV for holes and 0.1 for electrons, against a measured 1.2 and 2.8 (Supardan and colleagues, 2019)."], "against_photoemission": "This very pair wasn't compared. In the check's TiO₂ on GaN, the insulator's conduction edge over the channel's valence edge is 0.53 eV above one group's measured value, and the barrier for holes is 0.34 eV above one group's measured value. Nitrogen moves the valence edge, and this design may miss by another amount.", "quench_ps": 14.1, "partly_crystallised": false, "strongest_bragg_peak_of_the_cations": 0.281, "barriers_ev": {"electrons": 0.217, "holes": 0.143}, "r2scan_gap_at_one_k_point_ev": 1.925, "largest_force_left_ev_angstrom": 0.077, "structure_from_learned_potential": {"lattice_angstrom": [[9.567, 5.524, 0.0], [-9.567, 5.524, 0.0], [0.0, 0.0, 45.309]], "sites_fractional": [["Ga", 0.9964, 0.4994, 0.6198], ["Ga", 0.1669, 0.835, 0.6181], ["Ga", 0.0011, 0.0019, 0.6188], ["Ga", 0.1698, 0.3335, 0.619], ["Ga", 0.3354, 0.6635, 0.6206], ["Ga", 0.3316, 0.1659, 0.6199], ["Ga", 0.502, 0.4991, 0.62], ["Ga", 0.6721, 0.8336, 0.6215], ["Ga", 0.4979, 0.9978, 0.6176], ["Ga", 0.6653, 0.3296, 0.6184], ["Ga", 0.8352, 0.6669, 0.6201], ["Ga", 0.8295, 0.1634, 0.6173], ["N", 0.1683, 0.6659, 0.6066], ["N", 0.3331, 0.0009, 0.6044], ["N", 0.1673, 0.1674, 0.6047], ["N", 0.3352, 0.499, 0.6049], ["N", 0.5023, 0.831, 0.6067], ["N", 0.4986, 0.3316, 0.6053], ["N", 0.6679, 0.6665, 0.6056], ["N", 0.8338, 0.9978, 0.6042], ["N", 0.6634, 0.1646, 0.6033], ["N", 0.8303, 0.4988, 0.6049], ["N", 0.9994, 0.8332, 0.6045], ["N", 0.0011, 0.3334, 0.6064], ["Ga", 0.1672, 0.6665, 0.5626], ["Ga", 0.3333, 0.0007, 0.5616], ["Ga", 0.1669, 0.1666, 0.5618], ["Ga", 0.334, 0.4998, 0.562], ["Ga", 0.5009, 0.8326, 0.5626], ["Ga", 0.4996, 0.3331, 0.5622], ["Ga", 0.667, 0.6669, 0.5626], ["Ga", 0.8331, 0.9988, 0.5618], ["Ga", 0.666, 0.1667, 0.5611], ["Ga", 0.8327, 0.5001, 0.562], ["Ga", 0.9994, 0.8332, 0.5618], ["Ga", 0.0005, 0.3335, 0.5623], ["N", 0.0, 0.5, 0.5478], ["N", 0.1667, 0.8333, 0.5478], ["N", 0.0, 0.0, 0.5478], ["N", 0.1667, 0.3333, 0.5478], ["N", 0.3333, 0.6667, 0.5478], ["N", 0.3333, 0.1667, 0.5478], ["N", 0.5, 0.5, 0.5478], ["N", 0.6667, 0.8333, 0.5478], ["N", 0.5, 0.0, 0.5478], ["N", 0.6667, 0.3333, 0.5478], ["N", 0.8333, 0.6667, 0.5478], ["N", 0.8333, 0.1667, 0.5478], ["Ga", 0.0, 0.5, 0.5046], ["Ga", 0.1667, 0.8333, 0.5046], ["Ga", 0.0, 0.0, 0.5046], ["Ga", 0.1667, 0.3333, 0.5046], ["Ga", 0.3333, 0.6667, 0.5046], ["Ga", 0.3333, 0.1667, 0.5046], ["Ga", 0.5, 0.5, 0.5046], ["Ga", 0.6667, 0.8333, 0.5046], ["Ga", 0.5, 0.0, 0.5046], ["Ga", 0.6667, 0.3333, 0.5046], ["Ga", 0.8333, 0.6667, 0.5046], ["Ga", 0.8333, 0.1667, 0.5046], ["N", 0.1667, 0.6667, 0.4905], ["N", 0.3333, 1.0, 0.4905], ["N", 0.1667, 0.1667, 0.4905], ["N", 0.3333, 0.5, 0.4905], ["N", 0.5, 0.8333, 0.4905], ["N", 0.5, 0.3333, 0.4905], ["N", 0.6667, 0.6667, 0.4905], ["N", 0.8333, 1.0, 0.4905], ["N", 0.6667, 0.1667, 0.4905], ["N", 0.8333, 0.5, 0.4905], ["N", 0.0, 0.8333, 0.4905], ["N", 1.0, 0.3333, 0.4905], ["Ga", 0.1667, 0.6667, 0.4473], ["Ga", 0.3333, 1.0, 0.4473], ["Ga", 0.1667, 0.1667, 0.4473], ["Ga", 0.3333, 0.5, 0.4473], ["Ga", 0.5, 0.8333, 0.4473], ["Ga", 0.5, 0.3333, 0.4473], ["Ga", 0.6667, 0.6667, 0.4473], ["Ga", 0.8333, 1.0, 0.4473], ["Ga", 0.6667, 0.1667, 0.4473], ["Ga", 0.8333, 0.5, 0.4473], ["Ga", 0.0, 0.8333, 0.4473], ["Ga", 1.0, 0.3333, 0.4473], ["N", 0.0, 0.5, 0.4332], ["N", 0.1667, 0.8333, 0.4332], ["N", 0.0, 0.0, 0.4332], ["N", 0.1667, 0.3333, 0.4332], ["N", 0.3333, 0.6667, 0.4332], ["N", 0.3333, 0.1667, 0.4332], ["N", 0.5, 0.5, 0.4332], ["N", 0.6667, 0.8333, 0.4332], ["N", 0.5, 0.0, 0.4332], ["N", 0.6667, 0.3333, 0.4332], ["N", 0.8333, 0.6667, 0.4332], ["N", 0.8333, 0.1667, 0.4332], ["Ga", 0.0, 0.5, 0.39], ["Ga", 0.1667, 0.8333, 0.39], ["Ga", 0.0, 0.0, 0.39], ["Ga", 0.1667, 0.3333, 0.39], ["Ga", 0.3333, 0.6667, 0.39], ["Ga", 0.3333, 0.1667, 0.39], ["Ga", 0.5, 0.5, 0.39], ["Ga", 0.6667, 0.8333, 0.39], ["Ga", 0.5, 0.0, 0.39], ["Ga", 0.6667, 0.3333, 0.39], ["Ga", 0.8333, 0.6667, 0.39], ["Ga", 0.8333, 0.1667, 0.39], ["N", 0.1667, 0.6667, 0.3758], ["N", 0.3333, 1.0, 0.3758], ["N", 0.1667, 0.1667, 0.3758], ["N", 0.3333, 0.5, 0.3758], ["N", 0.5, 0.8333, 0.3758], ["N", 0.5, 0.3333, 0.3758], ["N", 0.6667, 0.6667, 0.3758], ["N", 0.8333, 1.0, 0.3758], ["N", 0.6667, 0.1667, 0.3758], ["N", 0.8333, 0.5, 0.3758], ["N", 0.0, 0.8333, 0.3758], ["N", 1.0, 0.3333, 0.3758], ["H", 0.3333, 1.0, 0.3533], ["H", 0.1667, 0.1667, 0.3533], ["H", 0.3333, 0.5, 0.3533], ["H", 0.5, 0.8333, 0.3533], ["H", 0.6667, 0.6667, 0.3533], ["H", 0.6667, 0.1667, 0.3533], ["H", 0.8333, 0.5, 0.3533], ["H", 0.0, 0.8333, 0.3533], ["H", 1.0, 0.3333, 0.3533], ["Ga", 0.9929, 0.5009, 0.9998], ["Ga", 0.1645, 0.8349, 0.001], ["Ga", 0.9926, 0.9992, 0.002], ["Ga", 0.1629, 0.332, 0.9976], ["Ga", 0.3273, 0.6702, 0.9976], ["Ga", 0.3307, 0.1694, 0.0029], ["Ga", 0.4918, 0.4985, 0.9999], ["Ga", 0.6578, 0.8333, 0.9968], ["Ga", 0.4936, 0.006, 0.9979], ["Ga", 0.665, 0.3329, 0.0008], ["Ga", 0.828, 0.6667, 0.0082], ["Ga", 0.8216, 0.1603, 0.9985], ["N", 0.1605, 0.6655, 0.0137], ["N", 0.328, 0.0012, 0.0156], ["N", 0.161, 0.1674, 0.0149], ["N", 0.3258, 0.5009, 0.0133], ["N", 0.4938, 0.8374, 0.0127], ["N", 0.5007, 0.3376, 0.0142], ["N", 0.6596, 0.6664, 0.0136], ["N", 0.8236, 0.9957, 0.0144], ["N", 0.6613, 0.1674, 0.0149], ["N", 0.8278, 0.4999, 0.016], ["N", 0.9963, 0.8328, 0.0148], ["N", 0.9936, 0.3313, 0.0116], ["Ga", 0.1667, 0.6664, 0.0569], ["Ga", 0.334, 0.0002, 0.0577], ["Ga", 0.1661, 0.1676, 0.0576], ["Ga", 0.3313, 0.5001, 0.0566], ["Ga", 0.4992, 0.8345, 0.056], ["Ga", 0.5008, 0.3343, 0.0575], ["Ga", 0.6636, 0.6672, 0.0578], ["Ga", 0.8309, 0.9993, 0.057], ["Ga", 0.6657, 0.1659, 0.0572], ["Ga", 0.8329, 0.4982, 0.0587], ["Ga", 0.0018, 0.8351, 0.0585], ["Ga", 0.9992, 0.3322, 0.056], ["N", 0.0, 0.5, 0.0714], ["N", 0.1667, 0.8333, 0.0714], ["N", 0.0, 0.0, 0.0714], ["N", 0.1667, 0.3333, 0.0714], ["N", 0.3333, 0.6667, 0.0714], ["N", 0.3333, 0.1667, 0.0714], ["N", 0.5, 0.5, 0.0714], ["N", 0.6667, 0.8333, 0.0714], ["N", 0.5, 0.0, 0.0714], ["N", 0.6667, 0.3333, 0.0714], ["N", 0.8333, 0.6667, 0.0714], ["N", 0.8333, 0.1667, 0.0714], ["Ga", 0.0, 0.5, 0.1146], ["Ga", 0.1667, 0.8333, 0.1146], ["Ga", 0.0, 0.0, 0.1146], ["Ga", 0.1667, 0.3333, 0.1146], ["Ga", 0.3333, 0.6667, 0.1146], ["Ga", 0.3333, 0.1667, 0.1146], ["Ga", 0.5, 0.5, 0.1146], ["Ga", 0.6667, 0.8333, 0.1146], ["Ga", 0.5, 0.0, 0.1146], ["Ga", 0.6667, 0.3333, 0.1146], ["Ga", 0.8333, 0.6667, 0.1146], ["Ga", 0.8333, 0.1667, 0.1146], ["N", 0.1667, 0.6667, 0.1288], ["N", 0.3333, 1.0, 0.1288], ["N", 0.1667, 0.1667, 0.1288], ["N", 0.3333, 0.5, 0.1288], ["N", 0.5, 0.8333, 0.1288], ["N", 0.5, 0.3333, 0.1288], ["N", 0.6667, 0.6667, 0.1288], ["N", 0.8333, 1.0, 0.1288], ["N", 0.6667, 0.1667, 0.1288], ["N", 0.8333, 0.5, 0.1288], ["N", 0.0, 0.8333, 0.1288], ["N", 1.0, 0.3333, 0.1288], ["Ga", 0.1667, 0.6667, 0.172], ["Ga", 0.3333, 1.0, 0.172], ["Ga", 0.1667, 0.1667, 0.172], ["Ga", 0.3333, 0.5, 0.172], ["Ga", 0.5, 0.8333, 0.172], ["Ga", 0.5, 0.3333, 0.172], ["Ga", 0.6667, 0.6667, 0.172], ["Ga", 0.8333, 1.0, 0.172], ["Ga", 0.6667, 0.1667, 0.172], ["Ga", 0.8333, 0.5, 0.172], ["Ga", 0.0, 0.8333, 0.172], ["Ga", 1.0, 0.3333, 0.172], ["N", 0.0, 0.5, 0.1861], ["N", 0.1667, 0.8333, 0.1861], ["N", 0.0, 0.0, 0.1861], ["N", 0.1667, 0.3333, 0.1861], ["N", 0.3333, 0.6667, 0.1861], ["N", 0.3333, 0.1667, 0.1861], ["N", 0.5, 0.5, 0.1861], ["N", 0.6667, 0.8333, 0.1861], ["N", 0.5, 0.0, 0.1861], ["N", 0.6667, 0.3333, 0.1861], ["N", 0.8333, 0.6667, 0.1861], ["N", 0.8333, 0.1667, 0.1861], ["Ga", 0.0, 0.5, 0.2293], ["Ga", 0.1667, 0.8333, 0.2293], ["Ga", 0.0, 0.0, 0.2293], ["Ga", 0.1667, 0.3333, 0.2293], ["Ga", 0.3333, 0.6667, 0.2293], ["Ga", 0.3333, 0.1667, 0.2293], ["Ga", 0.5, 0.5, 0.2293], ["Ga", 0.6667, 0.8333, 0.2293], ["Ga", 0.5, 0.0, 0.2293], ["Ga", 0.6667, 0.3333, 0.2293], ["Ga", 0.8333, 0.6667, 0.2293], ["Ga", 0.8333, 0.1667, 0.2293], ["N", 0.1667, 0.6667, 0.2434], ["N", 0.3333, 1.0, 0.2434], ["N", 0.1667, 0.1667, 0.2434], ["N", 0.3333, 0.5, 0.2434], ["N", 0.5, 0.8333, 0.2434], ["N", 0.5, 0.3333, 0.2434], ["N", 0.6667, 0.6667, 0.2434], ["N", 0.8333, 1.0, 0.2434], ["N", 0.6667, 0.1667, 0.2434], ["N", 0.8333, 0.5, 0.2434], ["N", 0.0, 0.8333, 0.2434], ["N", 1.0, 0.3333, 0.2434], ["H", 0.3333, 1.0, 0.2659], ["H", 0.1667, 0.1667, 0.2659], ["H", 0.3333, 0.5, 0.2659], ["H", 0.5, 0.8333, 0.2659], ["H", 0.6667, 0.6667, 0.2659], ["H", 0.6667, 0.1667, 0.2659], ["H", 0.8333, 0.5, 0.2659], ["H", 0.0, 0.8333, 0.2659], ["H", 1.0, 0.3333, 0.2659], ["Ti", 0.883, 0.5313, 0.6897], ["N", 0.5145, 0.4985, 0.6625], ["O", 0.922, 0.0962, 0.9136], ["O", 0.1263, 0.8853, 0.7557], ["Ti", 0.6715, 0.6392, 0.6834], ["O", 0.7373, 0.0527, 0.861], ["O", 0.9531, 0.5442, 0.7961], ["O", 0.1633, 0.3049, 0.9564], ["O", 0.2891, 0.9048, 0.9089], ["O", 0.3324, 0.192, 0.9626], ["O", 0.823, 0.5003, 0.9185], ["Ti", 0.0029, 0.8509, 0.6786], ["N", 0.2078, 0.128, 0.9139], ["N", 0.6102, 0.0005, 0.912], ["Ti", 0.9342, 0.4542, 0.8905], ["O", 0.1898, 0.8128, 0.8123], ["B", 0.1511, 0.7484, 0.723], ["N", 0.7726, 0.1188, 0.6565], ["Ti", 0.3359, 0.494, 0.6831], ["N", 0.7649, 0.1173, 0.9587], ["O", 0.1678, 0.8679, 0.6583], ["O", 0.7583, 0.2588, 0.8277], ["O", 0.9867, 0.3328, 0.8687], ["B", 0.0937, 0.391, 0.8476], ["O", 0.7846, 0.7973, 0.8358], ["Ti", 0.7972, 0.7654, 0.8751], ["O", 0.4197, 0.0883, 0.8002], ["O", 0.3227, 0.165, 0.6612], ["O", 0.5748, 0.1086, 0.7622], ["O", 0.5151, 0.3291, 0.917], ["Ti", 0.689, 0.0414, 0.7484], ["O", 0.2119, 0.2475, 0.7862], ["Ti", 0.2806, 0.433, 0.8035], ["O", 0.468, 0.9891, 0.6591], ["Ti", 0.649, 0.4094, 0.8887], ["Ti", 0.3338, 0.968, 0.8295], ["O", 0.57, 0.6555, 0.7151], ["O", 0.911, 0.7662, 0.79], ["N", 0.6829, 0.0284, 0.708], ["Ti", 0.5692, 0.8829, 0.8793], ["O", 0.5246, 0.721, 0.8514], ["N", 0.6886, 0.4872, 0.7013], ["O", 0.9774, 0.8355, 0.8879], ["Ti", 0.6108, 0.5939, 0.8293], ["O", 0.4857, 0.1507, 0.7016], ["O", 0.4166, 0.4701, 0.8324], ["Ti", 0.6448, 0.1666, 0.8592], ["O", 0.2147, 0.5103, 0.8541], ["O", 0.1721, 0.0117, 0.7027], ["N", 0.8537, 0.6843, 0.6626], ["Ti", 0.5267, 0.3407, 0.6857], ["O", 0.8593, 0.0577, 0.8092], ["B", 0.832, 0.4639, 0.9475], ["O", 0.9569, 0.5282, 0.9612], ["O", 0.9045, 0.8753, 0.7126], ["Ti", 0.3856, 0.5763, 0.8718], ["O", 0.027, 0.705, 0.707], ["Ti", 0.914, 0.1423, 0.8454], ["Ti", 0.8159, 0.0147, 0.6811], ["Ti", 0.0157, 0.1976, 0.7835], ["O", 0.2047, 0.4762, 0.714], ["O", 0.6942, 0.8844, 0.7629], ["O", 0.1474, 0.1765, 0.7327], ["O", 0.3416, 0.6268, 0.6606], ["Ti", 0.7439, 0.9685, 0.932], ["O", 0.4164, 0.7357, 0.7487], ["Ti", 0.813, 0.8585, 0.7945], ["O", 0.5618, 0.2761, 0.8605], ["O", 0.8743, 0.5117, 0.8599], ["N", 0.0086, 0.0186, 0.6611], ["O", 0.9738, 0.008, 0.7723], ["Ti", 0.6296, 0.1232, 0.679], ["O", 0.8739, 0.1752, 0.753], ["Ti", 0.0496, 0.9765, 0.7388], ["O", 0.3692, 0.3421, 0.7077], ["Ti", 0.3647, 0.3308, 0.9329], ["O", 0.711, 0.354, 0.9598], ["O", 0.3801, 0.4748, 0.906], ["O", 0.7033, 0.8308, 0.6627], ["Ti", 0.465, 0.6538, 0.9376], ["O", 0.9739, 0.9884, 0.9619], ["Ti", 0.5439, 0.6843, 0.7534], ["O", 0.0886, 0.3779, 0.7627], ["B", 0.4803, 0.1427, 0.773], ["O", 0.962, 0.498, 0.6592], ["Ti", 0.8153, 0.4467, 0.8208], ["N", 0.6616, 0.5747, 0.8723], ["O", 0.9887, 0.1892, 0.6966], ["O", 0.0188, 0.0746, 0.8592], ["Ti", 0.0081, 0.326, 0.7238], ["N", 0.385, 0.4884, 0.7643], ["Ti", 0.3309, 0.3035, 0.7498], ["O", 0.4428, 0.2312, 0.7595], ["O", 0.6338, 0.6822, 0.7918], ["Ti", 0.1538, 0.1669, 0.6851], ["Ti", 0.3241, 0.9956, 0.6853], ["O", 0.2571, 0.5823, 0.7957], ["O", 0.4619, 0.4907, 0.9591], ["Ti", 0.3009, 0.0165, 0.9406], ["Ti", 0.1204, 0.0139, 0.8799], ["O", 0.7071, 0.8388, 0.8962], ["O", 0.1392, 0.6691, 0.7484], ["N", 0.071, 0.3105, 0.8215], ["N", 0.324, 0.6735, 0.9556], ["N", 0.4022, 0.7204, 0.8999], ["Ti", 0.6447, 0.1543, 0.9372], ["O", 0.2755, 0.849, 0.7116], ["O", 0.7372, 0.2737, 0.8954], ["N", 0.4746, 0.0555, 0.9582], ["O", 0.1807, 0.862, 0.9608], ["N", 0.6302, 0.7974, 0.9557], ["Ti", 0.0593, 0.7363, 0.7836], ["Ti", 0.0628, 0.133, 0.9371], ["O", 0.6771, 0.4835, 0.8148], ["O", 0.6452, 0.2961, 0.6593], ["O", 0.9037, 0.4009, 0.7145], ["O", 0.208, 0.3381, 0.6607], ["Ti", 0.2564, 0.7312, 0.9217], ["Ti", 0.2469, 0.5747, 0.7556], ["O", 0.0985, 0.5847, 0.9048], ["O", 0.4826, 0.9804, 0.8538], ["O", 0.2468, 0.0292, 0.8527]]}, "structure_after_r2scan": {"lattice_angstrom": [[9.567, 5.524, 0.0], [-9.567, 5.524, 0.0], [0.0, 0.0, 45.309]], "sites_fractional": [["Ga", 0.9994, 0.4988, 0.6197], ["Ga", 0.1708, 0.8352, 0.6181], ["Ga", 0.0052, 0.0019, 0.6195], ["Ga", 0.1737, 0.3332, 0.6188], ["Ga", 0.3382, 0.6629, 0.6205], ["Ga", 0.3355, 0.1661, 0.6199], ["Ga", 0.5063, 0.4999, 0.6203], ["Ga", 0.6758, 0.8333, 0.6216], ["Ga", 0.5013, 0.9974, 0.6177], ["Ga", 0.6683, 0.3288, 0.6182], ["Ga", 0.8393, 0.6671, 0.6203], ["Ga", 0.8331, 0.1634, 0.6174], ["N", 0.1711, 0.6657, 0.6065], ["N", 0.3369, 0.0012, 0.6044], ["N", 0.1708, 0.1671, 0.6047], ["N", 0.3388, 0.4988, 0.6049], ["N", 0.5054, 0.8306, 0.6067], ["N", 0.502, 0.3322, 0.6053], ["N", 0.6717, 0.6668, 0.6057], ["N", 0.8375, 0.9978, 0.6045], ["N", 0.6665, 0.1636, 0.6034], ["N", 0.8335, 0.4986, 0.6049], ["N", 0.0034, 0.8338, 0.6047], ["N", 0.0046, 0.3333, 0.6063], ["Ga", 0.1676, 0.6665, 0.5626], ["Ga", 0.3338, 0.0009, 0.5617], ["Ga", 0.1671, 0.1665, 0.562], ["Ga", 0.3345, 0.4999, 0.5621], ["Ga", 0.5013, 0.8326, 0.5627], ["Ga", 0.4999, 0.3334, 0.5623], ["Ga", 0.6675, 0.6669, 0.5627], ["Ga", 0.8336, 0.9988, 0.562], ["Ga", 0.6663, 0.1665, 0.5611], ["Ga", 0.833, 0.5003, 0.5621], ["Ga", 0.9998, 0.8334, 0.562], ["Ga", 0.0009, 0.3335, 0.5623], ["N", 0.0, 0.5, 0.5478], ["N", 0.1667, 0.8333, 0.5478], ["N", 0.0, 0.0, 0.5478], ["N", 0.1667, 0.3333, 0.5478], ["N", 0.3333, 0.6667, 0.5478], ["N", 0.3333, 0.1667, 0.5478], ["N", 0.5, 0.5, 0.5478], ["N", 0.6667, 0.8333, 0.5478], ["N", 0.5, 0.0, 0.5478], ["N", 0.6667, 0.3333, 0.5478], ["N", 0.8333, 0.6667, 0.5478], ["N", 0.8333, 0.1667, 0.5478], ["Ga", 0.0, 0.5, 0.5046], ["Ga", 0.1667, 0.8333, 0.5046], ["Ga", 0.0, 0.0, 0.5046], ["Ga", 0.1667, 0.3333, 0.5046], ["Ga", 0.3333, 0.6667, 0.5046], ["Ga", 0.3333, 0.1667, 0.5046], ["Ga", 0.5, 0.5, 0.5046], ["Ga", 0.6667, 0.8333, 0.5046], ["Ga", 0.5, 0.0, 0.5046], ["Ga", 0.6667, 0.3333, 0.5046], ["Ga", 0.8333, 0.6667, 0.5046], ["Ga", 0.8333, 0.1667, 0.5046], ["N", 0.1667, 0.6667, 0.4905], ["N", 0.3333, 1.0, 0.4905], ["N", 0.1667, 0.1667, 0.4905], ["N", 0.3333, 0.5, 0.4905], ["N", 0.5, 0.8333, 0.4905], ["N", 0.5, 0.3333, 0.4905], ["N", 0.6667, 0.6667, 0.4905], ["N", 0.8333, 1.0, 0.4905], ["N", 0.6667, 0.1667, 0.4905], ["N", 0.8333, 0.5, 0.4905], ["N", 0.0, 0.8333, 0.4905], ["N", 1.0, 0.3333, 0.4905], ["Ga", 0.1667, 0.6667, 0.4473], ["Ga", 0.3333, 1.0, 0.4473], ["Ga", 0.1667, 0.1667, 0.4473], ["Ga", 0.3333, 0.5, 0.4473], ["Ga", 0.5, 0.8333, 0.4473], ["Ga", 0.5, 0.3333, 0.4473], ["Ga", 0.6667, 0.6667, 0.4473], ["Ga", 0.8333, 1.0, 0.4473], ["Ga", 0.6667, 0.1667, 0.4473], ["Ga", 0.8333, 0.5, 0.4473], ["Ga", 0.0, 0.8333, 0.4473], ["Ga", 1.0, 0.3333, 0.4473], ["N", 0.0, 0.5, 0.4332], ["N", 0.1667, 0.8333, 0.4332], ["N", 0.0, 0.0, 0.4332], ["N", 0.1667, 0.3333, 0.4332], ["N", 0.3333, 0.6667, 0.4332], ["N", 0.3333, 0.1667, 0.4332], ["N", 0.5, 0.5, 0.4332], ["N", 0.6667, 0.8333, 0.4332], ["N", 0.5, 0.0, 0.4332], ["N", 0.6667, 0.3333, 0.4332], ["N", 0.8333, 0.6667, 0.4332], ["N", 0.8333, 0.1667, 0.4332], ["Ga", 0.0, 0.5, 0.39], ["Ga", 0.1667, 0.8333, 0.39], ["Ga", 0.0, 0.0, 0.39], ["Ga", 0.1667, 0.3333, 0.39], ["Ga", 0.3333, 0.6667, 0.39], ["Ga", 0.3333, 0.1667, 0.39], ["Ga", 0.5, 0.5, 0.39], ["Ga", 0.6667, 0.8333, 0.39], ["Ga", 0.5, 0.0, 0.39], ["Ga", 0.6667, 0.3333, 0.39], ["Ga", 0.8333, 0.6667, 0.39], ["Ga", 0.8333, 0.1667, 0.39], ["N", 0.1667, 0.6667, 0.3758], ["N", 0.3333, 1.0, 0.3758], ["N", 0.1667, 0.1667, 0.3758], ["N", 0.3333, 0.5, 0.3758], ["N", 0.5, 0.8333, 0.3758], ["N", 0.5, 0.3333, 0.3758], ["N", 0.6667, 0.6667, 0.3758], ["N", 0.8333, 1.0, 0.3758], ["N", 0.6667, 0.1667, 0.3758], ["N", 0.8333, 0.5, 0.3758], ["N", 0.0, 0.8333, 0.3758], ["N", 1.0, 0.3333, 0.3758], ["H", 0.3333, 1.0, 0.3533], ["H", 0.1667, 0.1667, 0.3533], ["H", 0.3333, 0.5, 0.3533], ["H", 0.5, 0.8333, 0.3533], ["H", 0.6667, 0.6667, 0.3533], ["H", 0.6667, 0.1667, 0.3533], ["H", 0.8333, 0.5, 0.3533], ["H", 0.0, 0.8333, 0.3533], ["H", 1.0, 0.3333, 0.3533], ["Ga", 0.9961, 0.5017, 0.9998], ["Ga", 0.1662, 0.8373, 0.0013], ["Ga", 0.9922, 0.9993, 0.001], ["Ga", 0.1651, 0.3324, 0.9971], ["Ga", 0.3302, 0.6707, 0.997], ["Ga", 0.3324, 0.1693, 0.0027], ["Ga", 0.4942, 0.4984, 0.9999], ["Ga", 0.6597, 0.8331, 0.997], ["Ga", 0.4957, 0.0062, 0.9978], ["Ga", 0.6679, 0.3334, 0.0003], ["Ga", 0.8295, 0.667, 0.0078], ["Ga", 0.8243, 0.1613, 0.9986], ["N", 0.1636, 0.6676, 0.0134], ["N", 0.331, 0.0025, 0.0157], ["N", 0.1616, 0.1666, 0.0143], ["N", 0.328, 0.501, 0.013], ["N", 0.4958, 0.8372, 0.0127], ["N", 0.5032, 0.3377, 0.0142], ["N", 0.661, 0.6661, 0.0139], ["N", 0.8252, 0.9963, 0.0145], ["N", 0.6636, 0.168, 0.0147], ["N", 0.8304, 0.5008, 0.0157], ["N", 0.9969, 0.8343, 0.0147], ["N", 0.9967, 0.3324, 0.0117], ["Ga", 0.1672, 0.6666, 0.0567], ["Ga", 0.3345, 0.0006, 0.0578], ["Ga", 0.1659, 0.1674, 0.0572], ["Ga", 0.3315, 0.5001, 0.0563], ["Ga", 0.4993, 0.8344, 0.0559], ["Ga", 0.5013, 0.3344, 0.0573], ["Ga", 0.6638, 0.6671, 0.0577], ["Ga", 0.8313, 0.9994, 0.057], ["Ga", 0.6659, 0.1659, 0.0571], ["Ga", 0.8329, 0.4983, 0.0585], ["Ga", 0.0016, 0.8354, 0.0583], ["Ga", 0.9996, 0.3323, 0.0559], ["N", 0.0, 0.5, 0.0714], ["N", 0.1667, 0.8333, 0.0714], ["N", 0.0, 0.0, 0.0714], ["N", 0.1667, 0.3333, 0.0714], ["N", 0.3333, 0.6667, 0.0714], ["N", 0.3333, 0.1667, 0.0714], ["N", 0.5, 0.5, 0.0714], ["N", 0.6667, 0.8333, 0.0714], ["N", 0.5, 0.0, 0.0714], ["N", 0.6667, 0.3333, 0.0714], ["N", 0.8333, 0.6667, 0.0714], ["N", 0.8333, 0.1667, 0.0714], ["Ga", 0.0, 0.5, 0.1146], ["Ga", 0.1667, 0.8333, 0.1146], ["Ga", 0.0, 0.0, 0.1146], ["Ga", 0.1667, 0.3333, 0.1146], ["Ga", 0.3333, 0.6667, 0.1146], ["Ga", 0.3333, 0.1667, 0.1146], ["Ga", 0.5, 0.5, 0.1146], ["Ga", 0.6667, 0.8333, 0.1146], ["Ga", 0.5, 0.0, 0.1146], ["Ga", 0.6667, 0.3333, 0.1146], ["Ga", 0.8333, 0.6667, 0.1146], ["Ga", 0.8333, 0.1667, 0.1146], ["N", 0.1667, 0.6667, 0.1288], ["N", 0.3333, 1.0, 0.1288], ["N", 0.1667, 0.1667, 0.1288], ["N", 0.3333, 0.5, 0.1288], ["N", 0.5, 0.8333, 0.1288], ["N", 0.5, 0.3333, 0.1288], ["N", 0.6667, 0.6667, 0.1288], ["N", 0.8333, 1.0, 0.1288], ["N", 0.6667, 0.1667, 0.1288], ["N", 0.8333, 0.5, 0.1288], ["N", 0.0, 0.8333, 0.1288], ["N", 1.0, 0.3333, 0.1288], ["Ga", 0.1667, 0.6667, 0.172], ["Ga", 0.3333, 1.0, 0.172], ["Ga", 0.1667, 0.1667, 0.172], ["Ga", 0.3333, 0.5, 0.172], ["Ga", 0.5, 0.8333, 0.172], ["Ga", 0.5, 0.3333, 0.172], ["Ga", 0.6667, 0.6667, 0.172], ["Ga", 0.8333, 1.0, 0.172], ["Ga", 0.6667, 0.1667, 0.172], ["Ga", 0.8333, 0.5, 0.172], ["Ga", 0.0, 0.8333, 0.172], ["Ga", 1.0, 0.3333, 0.172], ["N", 0.0, 0.5, 0.1861], ["N", 0.1667, 0.8333, 0.1861], ["N", 0.0, 0.0, 0.1861], ["N", 0.1667, 0.3333, 0.1861], ["N", 0.3333, 0.6667, 0.1861], ["N", 0.3333, 0.1667, 0.1861], ["N", 0.5, 0.5, 0.1861], ["N", 0.6667, 0.8333, 0.1861], ["N", 0.5, 0.0, 0.1861], ["N", 0.6667, 0.3333, 0.1861], ["N", 0.8333, 0.6667, 0.1861], ["N", 0.8333, 0.1667, 0.1861], ["Ga", 0.0, 0.5, 0.2293], ["Ga", 0.1667, 0.8333, 0.2293], ["Ga", 0.0, 0.0, 0.2293], ["Ga", 0.1667, 0.3333, 0.2293], ["Ga", 0.3333, 0.6667, 0.2293], ["Ga", 0.3333, 0.1667, 0.2293], ["Ga", 0.5, 0.5, 0.2293], ["Ga", 0.6667, 0.8333, 0.2293], ["Ga", 0.5, 0.0, 0.2293], ["Ga", 0.6667, 0.3333, 0.2293], ["Ga", 0.8333, 0.6667, 0.2293], ["Ga", 0.8333, 0.1667, 0.2293], ["N", 0.1667, 0.6667, 0.2434], ["N", 0.3333, 1.0, 0.2434], ["N", 0.1667, 0.1667, 0.2434], ["N", 0.3333, 0.5, 0.2434], ["N", 0.5, 0.8333, 0.2434], ["N", 0.5, 0.3333, 0.2434], ["N", 0.6667, 0.6667, 0.2434], ["N", 0.8333, 1.0, 0.2434], ["N", 0.6667, 0.1667, 0.2434], ["N", 0.8333, 0.5, 0.2434], ["N", 0.0, 0.8333, 0.2434], ["N", 1.0, 0.3333, 0.2434], ["H", 0.3333, 1.0, 0.2659], ["H", 0.1667, 0.1667, 0.2659], ["H", 0.3333, 0.5, 0.2659], ["H", 0.5, 0.8333, 0.2659], ["H", 0.6667, 0.6667, 0.2659], ["H", 0.6667, 0.1667, 0.2659], ["H", 0.8333, 0.5, 0.2659], ["H", 0.0, 0.8333, 0.2659], ["H", 1.0, 0.3333, 0.2659], ["Ti", 0.8948, 0.5274, 0.6907], ["N", 0.5226, 0.5011, 0.6628], ["O", 0.9368, 0.1061, 0.9123], ["O", 0.1429, 0.8824, 0.7552], ["Ti", 0.6838, 0.6403, 0.6835], ["O", 0.7564, 0.0544, 0.8607], ["O", 0.9712, 0.5453, 0.7949], ["O", 0.1698, 0.3069, 0.9561], ["O", 0.2881, 0.9005, 0.9089], ["O", 0.3414, 0.1936, 0.9627], ["O", 0.8321, 0.494, 0.9179], ["Ti", 0.0126, 0.8477, 0.6794], ["N", 0.2185, 0.1253, 0.9142], ["N", 0.6273, 0.9982, 0.9125], ["Ti", 0.9466, 0.4495, 0.8901], ["O", 0.2124, 0.8111, 0.8118], ["B", 0.1653, 0.7461, 0.7229], ["N", 0.7832, 0.1228, 0.657], ["Ti", 0.3409, 0.4904, 0.6822], ["N", 0.7778, 0.1234, 0.9584], ["O", 0.1772, 0.868, 0.6582], ["O", 0.7704, 0.2602, 0.8252], ["O", 0.001, 0.3291, 0.8685], ["B", 0.1108, 0.3898, 0.8481], ["O", 0.8058, 0.7956, 0.8372], ["Ti", 0.8175, 0.7647, 0.8765], ["O", 0.4404, 0.0911, 0.8], ["O", 0.3318, 0.1656, 0.661], ["O", 0.5927, 0.1118, 0.7615], ["O", 0.5228, 0.3211, 0.9166], ["Ti", 0.7069, 0.0432, 0.7489], ["O", 0.2296, 0.2463, 0.7856], ["Ti", 0.299, 0.4316, 0.804], ["O", 0.478, 0.9882, 0.6592], ["Ti", 0.6605, 0.4029, 0.8888], ["Ti", 0.3544, 0.9674, 0.8288], ["O", 0.5999, 0.6641, 0.7171], ["O", 0.933, 0.7702, 0.7908], ["N", 0.6982, 0.0328, 0.7083], ["Ti", 0.5929, 0.8851, 0.879], ["O", 0.5471, 0.7212, 0.8526], ["N", 0.6998, 0.4842, 0.7003], ["O", 0.9948, 0.8262, 0.8896], ["Ti", 0.6295, 0.5967, 0.8306], ["O", 0.495, 0.1498, 0.7013], ["O", 0.4338, 0.4722, 0.8331], ["Ti", 0.6634, 0.1682, 0.857], ["O", 0.2287, 0.5119, 0.8547], ["O", 0.1849, 0.0117, 0.7028], ["N", 0.8637, 0.687, 0.6626], ["Ti", 0.535, 0.3389, 0.6855], ["O", 0.8837, 0.0554, 0.8111], ["B", 0.839, 0.4595, 0.9472], ["O", 0.9641, 0.5241, 0.9609], ["O", 0.9197, 0.871, 0.7137], ["Ti", 0.3991, 0.5756, 0.8719], ["O", 0.0403, 0.7018, 0.7071], ["Ti", 0.9387, 0.1368, 0.8478], ["Ti", 0.8286, 0.0181, 0.6807], ["Ti", 0.0345, 0.1961, 0.7846], ["O", 0.2172, 0.4729, 0.7144], ["O", 0.7137, 0.8881, 0.7634], ["O", 0.1598, 0.1767, 0.7325], ["O", 0.3448, 0.6237, 0.6603], ["Ti", 0.7641, 0.9709, 0.9333], ["O", 0.4339, 0.7351, 0.7494], ["Ti", 0.8339, 0.8604, 0.7958], ["O", 0.5765, 0.2742, 0.8597], ["O", 0.8972, 0.513, 0.859], ["N", 0.0175, 0.0167, 0.6618], ["O", 0.9915, 0.0097, 0.7724], ["Ti", 0.6376, 0.123, 0.6798], ["O", 0.8919, 0.1752, 0.7541], ["Ti", 0.0656, 0.9751, 0.7391], ["O", 0.3788, 0.3405, 0.7071], ["Ti", 0.3795, 0.3318, 0.9327], ["O", 0.7166, 0.3524, 0.9597], ["O", 0.3938, 0.4733, 0.9054], ["O", 0.7126, 0.8328, 0.6624], ["Ti", 0.4772, 0.6562, 0.9378], ["O", 0.9626, 0.9916, 0.9608], ["Ti", 0.5641, 0.6878, 0.7548], ["O", 0.1077, 0.3774, 0.7635], ["B", 0.4986, 0.1454, 0.7727], ["O", 0.9676, 0.4943, 0.6592], ["Ti", 0.8338, 0.4499, 0.8203], ["N", 0.6818, 0.5737, 0.8733], ["O", 0.0009, 0.1895, 0.6969], ["O", 0.0368, 0.0602, 0.8609], ["Ti", 0.0226, 0.3244, 0.7249], ["N", 0.4038, 0.4879, 0.7642], ["Ti", 0.3457, 0.3031, 0.7497], ["O", 0.4592, 0.2321, 0.7591], ["O", 0.6532, 0.6886, 0.7934], ["Ti", 0.1647, 0.1664, 0.6858], ["Ti", 0.3329, 0.9926, 0.685], ["O", 0.2749, 0.5797, 0.7964], ["O", 0.4716, 0.4918, 0.959], ["Ti", 0.3078, 0.0171, 0.9408], ["Ti", 0.1425, 0.002, 0.8811], ["O", 0.7282, 0.8425, 0.8973], ["O", 0.1569, 0.6677, 0.7481], ["N", 0.093, 0.3071, 0.8226], ["N", 0.333, 0.6743, 0.9549], ["N", 0.4177, 0.7214, 0.8995], ["Ti", 0.6525, 0.1492, 0.9367], ["O", 0.2882, 0.8467, 0.7108], ["O", 0.7505, 0.2709, 0.8939], ["N", 0.4815, 0.0521, 0.9578], ["O", 0.1787, 0.8771, 0.9619], ["N", 0.6408, 0.7977, 0.9559], ["Ti", 0.0786, 0.7359, 0.7836], ["Ti", 0.0728, 0.1368, 0.9364], ["O", 0.6968, 0.4887, 0.8151], ["O", 0.6477, 0.2912, 0.6585], ["O", 0.9179, 0.4004, 0.7152], ["O", 0.2149, 0.3355, 0.6601], ["Ti", 0.2704, 0.7293, 0.9197], ["Ti", 0.2648, 0.5733, 0.7562], ["O", 0.1113, 0.5795, 0.9045], ["O", 0.503, 0.9789, 0.8528], ["O", 0.2688, 0.0275, 0.8527]]}, "definitions": "The barrier for holes is the channel's valence edge less the insulator's, and that for electrons is the insulator's conduction edge less the channel's. By our own rule, the glass's valence edge passes over one filled level for every 20 anions, which in oxides usually puts it 0.2 to 0.7 eV under the highest, and with nitrogen can put it further. Its conduction edge passes over up to as many empty levels that are spread over fewer than ten atoms.", "run_times": ["r²SCAN and HSE06 on the channel's crystal (4 atoms): 11 s on 16 vCPUs (Intel Xeon).", "melt, quench and vibrations of the glass with PET-MAD, 6 runs (108 atoms): 2,023 to 2,277 s each on 4 vCPUs (AMD EPYC).", "r²SCAN relaxation of the glass in the DFT code, 6 runs (108 atoms): 264 to 528 s each on 16 vCPUs (Intel Xeon).", "levels of the glass in the DFT code, once with HSE06 and twice with dielectric-dependent PBE0, 6 runs (108 atoms): 403 to 720 s each on 16 vCPUs (Intel Xeon).", "melt and quench of the insulator on the channel with PET-MAD, 10 runs (290 atoms): 807 to 1,918 s each on 16 vCPUs (AMD EPYC, Intel Xeon).", "r²SCAN relaxation of the stack in the DFT code, 10 runs (380 atoms): 521 to 1,030 s each on 16 vCPUs (Intel Xeon)."]}